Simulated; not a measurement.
{"formula": "Fe3Ni3Pt2", "space_group": "Pmmm", "property": "plasma frequency and Fermi velocity", "method": {"name": "r²SCAN", "program": "The DFT code and BoltzTraP2 26.3.1", "known_error": "In our tests on 28 metals, its plasma frequencies missed the measured ones by 13% in the median and were mostly too high, most of all in the magnets Fe and FeSn, at 1.7 and 2.6 times the measured."}, "notes": ["BoltzTraP2 interpolated the bands from 855 irreducible k-points. The sums over the Fermi surface are at 300 K, without spin–orbit coupling. The plasma frequency is Drude's, unscreened. All electrons are taken to have one mean free path λ, which isn't calculated. Correlations that make electrons heavier are left out.", "These are the figures of the magnetic order that is given, and can change much with that order.", "The remaining notes are on the crystal's structure and ground state.", "r²SCAN can give a metal moments that are too large, or that the real one lacks, and can choose the wrong order."], "structure": {"cell": {"a": 3.664, "b": 3.684, "c": 7.379}, "sites": [["Fe", "1a", 0, 0, 0], ["Fe", "2s", 0.5, 0, 0.2535], ["Ni", "1c", 0, 0, 0.5], ["Ni", "1f", 0.5, 0.5, 0], ["Ni", "1h", 0.5, 0.5, 0.5], ["Pt", "2r", 0, 0.5, 0.2533]], "relaxed_in": "r²SCAN", "starting_structure": "a calculated one from the Materials Project"}, "values": {"plasma_frequency_eV": 5.69, "rms_fermi_velocity_1e5_m_per_s": 5.73, "resistivity_times_mean_free_path_1e-16_ohm_m2": 11.6, "lowest_plasma_frequency_eV": 5.49, "highest_plasma_frequency_eV": 5.84, "resistivity_times_mean_free_path_along_best_axis_1e-16_ohm_m2": 10.1, "resistivity_times_mean_free_path_along_worst_axis_1e-16_ohm_m2": 14.0, "spin_polarisation_of_current_percent": 64}, "ground_state": {"method": "r²SCAN", "program": "dft", "energy_above_hull_meV_per_atom": 0, "magnetic_order": "ferromagnetic"}, "notes_on_the_results": {"notes": ["The plasma frequency is 5.84 eV along a, 5.73 along b and 5.49 along c, with a root mean square of 5.69.", "The resistivity times λ is 10.1 × 10⁻¹⁶ Ω m² along a, 11.4 along b and 14.0 along c, with a harmonic mean of 11.6.", "The mean plasma frequency is 5.15 eV for the majority spin and 2.42 eV for the minority spin, which add in squares. In these sums the two spins have 0.14 and 0.33 states per eV and atom, with root-mean-square velocities of 9.52 and 2.91 × 10⁵ m/s. With one relaxation time, the current's spin polarisation is 64%, in favour of the majority spin."]}, "run_times": {"this_property": ["r²SCAN single point with band energies, 6 runs (8 atoms, 900 k-points, spin-polarised): from 13 s (bands at 427 k-points) to 29 s (bands at 320 k-points) on 16 vCPUs (AMD EPYC), summing to 2.0 min.", "BoltzTraP2, band interpolation and Boltzmann transport, 3 runs (8 atoms): from 38 s (17 bands, 144 irreducible k-points) to 43 s (17 bands, 343 irreducible k-points) on 4 vCPUs (AMD EPYC), summing to 2.0 min.", "Together these used 41 vCPU-minutes."]}}